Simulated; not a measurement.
{"formula": "CaLaAlO4", "space_group": "I4mm", "property": "band gap", "method": {"name": "HSE06, without phonons or spin–orbit coupling, but for the values that name the coupling", "program": "dft"}, "notes": ["Coordinates of k are in the reciprocal axes of the conventional cell."], "structure": {"cell": {"a": 3.701, "c": 12.346}, "sites": [["Ca", "2a", 0, 0, 0], ["La", "2a", 0, 0, 0.2844], ["Al", "2a", 0, 0, 0.6285], ["O", "2a", 0, 0, 0.4765], ["O", "2a", 0, 0, 0.8103], ["O", "4b", 0, 0.5, 0.1407]], "relaxed_in": "r²SCAN", "starting_structure": "a calculated one, made by putting other elements into a structure from the Materials Project or the Crystallography Open Database and relaxing it with the learned potential PET-OMat"}, "values": {"band_gap_eV": 4.48, "gap_type": "indirect", "valence_top_at": "zone-boundary point k = (0.5, 0.5, 0.5)", "conduction_bottom_at": "zone-boundary point k = (0, 0, 1)", "least_direct_gap_eV": 4.93, "least_direct_gap_at": "zone-boundary point k = (0, 0, 1)", "band_gap_with_spin_orbit_eV": 4.48}, "ground_state": {"method": "r²SCAN", "program": "dft", "energy_above_hull_meV_per_atom": 29, "band_gap_eV": 3.45, "magnetic_order": "none"}, "notes_on_the_results": {"notes": ["Spin–orbit coupling doesn't change the gap in r²SCAN on this structure, and so is taken not to change HSE06's."], "on_the_method": {"known_error": "In our tests on crystals other than halides to which it gave 4 to 6 eV, HSE06 missed 14 measured band gaps by 0.4 eV on average, nearly always too narrow, and 28 edges of absorption by as much, either way."}}, "run_times": {"this_property": ["HSE06 single point with band energies (7 atoms, 75 k-points, bands at 4 k-points): 19 s on 16 vCPUs (AMD EPYC).", "r²SCAN+SOC single point with band energies (7 atoms, 100 k-points, with a search for the band edges over many further k-points): 16 s on 16 vCPUs (AMD EPYC).", "Together these used 9.3 vCPU-minutes.", "Of these, the runs added for a study of the band edges with spin–orbit coupling (methods run: r²SCAN+SOC) used 4.3 vCPU-minutes.", "A calculation may also rest on runs that weren't added for it."]}}